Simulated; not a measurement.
{"formula": "LiSrBO3", "space_group": "P2_1/c", "property": "Bader charges", "method": {"name": "r²SCAN, with Bader's analysis of the density", "program": "our DFT code", "known_error": "In our tests on over 100 crystals, our DFT code's and VASP's mean charges of an element differed by 0.01 e in the median, and by about 0.3 e at most, in perchlorates, where our DFT code's match a calculation with all the electrons."}, "notes": ["A Bader charge is not an oxidation state: in a salt it's usually smaller, and in an alloy it also counts how the atoms share the space.", "Our own script averages the atoms' charges, and gives any maximum of the density on a bond between two like atoms of a non-metal or metalloid to those atoms.", "The remaining notes are on the crystal's structure and ground state.", "The gap in r²SCAN is typically 20 to 30% too narrow, by our tests."], "structure": {"cell": {"a": 6.478, "b": 6.699, "c": 7.682, "beta": 122.64}, "sites": [["Li", "4e", 0.0915, 0.0918, 0.1937], ["Sr", "4e", 0.3347, 0.6238, 0.135], ["B", "4e", 0.2359, 0.135, 0.9256], ["O", "4e", 0.0582, 0.1123, 0.7168], ["O", "4e", 0.2574, 0.5098, 0.5621], ["O", "4e", 0.3851, 0.1997, 0.4924]], "relaxed_in": "r²SCAN", "starting_structure": "a measured one from the Crystallography Open Database"}, "values": {"mean_charges_e": {"Li": 0.89, "Sr": 1.65, "B": 2.39, "O": -1.64}, "mean_basin_volumes_Å3": {"Li": 2.9, "Sr": 16.8, "B": 1.6, "O": 16.3}}, "ground_state": {"method": "r²SCAN", "program": "our DFT code", "energy_above_hull_meV_per_atom": 0, "magnetic_order": "none"}, "run_times": {"this_property": ["Our DFT code, r²SCAN single point with Bader charges (24 atoms, 150 k-points): 14 s on 16 vCPUs (AMD EPYC)."]}}